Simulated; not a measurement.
{"formula": "CrIr2Zn2", "space_group": "I4/mmm", "property": "magnetic ground state among collinear orders", "method": {"name": "r²SCAN", "program": "dft", "known_error": "On metals of V to Ni other than oxides and halides in our tests, it told rightly whether a magnet has a net moment or is an antiferromagnet in 82 of 96, made strong magnets' net moments 14% too large on average, and gave moments to 13 of 22 that have no magnetic order. Its competing phases and elements may have used any of our builds. Put on one zero, their energies agreed within 0.13 meV per atom in nine of ten, but about one magnetic run in fifty ended in another state."}, "notes": ["The moments are spins alone, and a site's is that within a sphere whose radius is about 0.4 of its atom's shortest bond.", "The values with spin–orbit coupling rest on a further run, with no atom moved and the spins started along c. All the others leave it out.", "r²SCAN puts the magnetic metals Cr, Fe and Co too low in energy beside many of their compounds, so one that has been made can seem unstable, most of all where that element is among its competing phases.", "Plain r²SCAN's moments in the antiferromagnetic metals that we tested were about right where the measured ones are large, but 1 to 2 μB too high where those are about 2 μB or less. Plain r²SCAN also gives moments, small or large, to many metals that have no magnetic order."], "caution": "Some of these results are doubtful; see the notes after them.", "structure": {"cell": {"a": 2.964, "c": 15.418}, "sites": [["Cr", "2a", 0, 0, 0], ["Ir", "4e", 0, 0, 0.3999], ["Zn", "4e", 0, 0, 0.2011]], "relaxed_in": "r²SCAN", "starting_structure": "a calculated one from the Alexandria database"}, "values": {"magnetic_order": "antiferromagnetic", "kind_of_order_is_decided_in_this_method": true, "net_moment_μB_per_formula_unit": 0.0, "site_moments_μB": {"Cr": [2.42, -2.42]}, "with_spin_orbit": {"sizes_of_spin_moments_μB": {"Cr": 2.41}}, "without_it_on_the_same_k_points": {"sizes_of_spin_moments_μB": {"Cr": 2.42}}, "list_of_orders": [{"order": "the ground state's order (spins opposed in all of the Cr–Cr pairs at 2.99 Å and half at 7.89 Å)", "energy_meV_per_magnetic_atom": -56}, {"order": "spins opposed in half of the Cr–Cr pairs at 2.99 Å and half at 7.89 Å", "energy_meV_per_magnetic_atom": -49}, {"order": "spins opposed in half of the Cr–Cr pairs at 2.99 Å and 1/4 at 7.89 Å", "energy_meV_per_magnetic_atom": -18.9}, {"order": "spins opposed in none of the Cr–Cr pairs at 2.99 Å and all at 7.89 Å", "energy_meV_per_magnetic_atom": -7.5}, {"order": "parallel spins", "energy_meV_per_magnetic_atom": 0}]}, "ground_state": {"method": "r²SCAN", "program": "dft", "energy_above_hull_meV_per_atom": 46}, "notes_on_the_results": {"notes": ["By their coarse meshes of k-points, the list's energies can be several meV off.", "The crystal's relaxation moved far from the starting structure.", "Spins are opposed in all of the Cr–Cr pairs at 2.96 Å and in none at 4.19 Å. The spins form alternating (110) layers, 2.1 Å apart.", "This is the lowest state found from ten collinear starts. The list's distances and energies, per Cr, are from rougher runs with fewer k-points, on the structure relaxed from parallel spins. With the two compared states relaxed and with the full k-points, this state lies 64 meV per Cr below parallel spins. The list leaves out the state without moments, which lies at +733."]}}